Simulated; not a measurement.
{"material": "amorphous Zr₅₈La₃₀Si₁₂ oxide", "nominal_atomic_percent": {"La": 10.53, "O": 64.91, "Si": 4.21, "Zr": 20.35}, "how_its_cells_were_made": "The learned potential PET-MAD-S 1.6 cooled 6 melts of about 98 atoms (starting temperature 3800 to 4500 K) at 84 to 98 K/ps, with its pressure corrected to DFT's, to 45% of their starting temperature, and then to 300 K in a few ps. VASP, in r²SCAN+rVV10 without spin, then relaxed each glass's atoms and volume at 0 K. Springs kept the hot anions from pairing. So fast a quench leaves more disorder than a real glass has, and the composition may really crystallise or unmix.", "cell": "Number 3 of 6. One cell's values scatter about the glass's.", "atoms_in_the_cell": {"La": 10, "O": 63, "Si": 4, "Zr": 20}, "structure": {"method": "A learned potential's quench, last relaxed in r²SCAN+rVV10 by our DFT code.", "cubic_cell_side_angstrom": 11.065, "positions_angstrom": {"La": [[7.3, 4.76, 6.81], [1.36, 5.68, 2.95], [1.36, 9.4, 3.73], [10.12, 2.68, 4.46], [0.5, 7.48, 6.86], [8.69, 10.21, 2.52], [3.69, 7.98, 1.06], [6.53, 1.59, 3.82], [3.08, 4.38, 6.16], [7.93, 2.44, 0.24]], "O": [[10.38, 5.68, 8.17], [0.5, 0.72, 8.76], [1.61, 2.46, 5.22], [0.44, 3.23, 7.97], [9.45, 3.84, 6.48], [1.28, 7.83, 1.88], [6.82, 8.17, 10.21], [3.55, 9.37, 4.8], [2.51, 5.86, 8.1], [3.26, 7.31, 3.32], [3.2, 6.98, 5.88], [3.26, 0.38, 9.65], [3.96, 7.21, 9.84], [7.2, 10.88, 9.39], [11.01, 9.5, 5.78], [4.57, 4.57, 9.89], [5.47, 0.9, 7.61], [9.56, 7.95, 2.06], [6.91, 0.57, 1.51], [5.06, 9.11, 7.11], [6.25, 3.57, 1.88], [6.76, 8.87, 1.75], [3.07, 5.55, 0.96], [8.51, 9.01, 4.59], [1.77, 3.64, 10.39], [5.18, 3.88, 7.22], [0.69, 5.08, 6.05], [5.86, 6.13, 0.71], [2.57, 10.99, 6.93], [8.2, 6.76, 5.79], [10.75, 9.14, 9.38], [4.28, 1.39, 4.71], [2.17, 8.63, 8.02], [11.06, 10.4, 1.89], [7.57, 6.51, 3.01], [5.55, 7.52, 4.78], [2.87, 4.18, 3.77], [6.32, 10.42, 5.23], [9.81, 5.08, 3.56], [0.51, 6.33, 10.72], [1.86, 9.15, 10.89], [8.71, 9.95, 0.14], [1.44, 1.02, 0.28], [0.25, 7.3, 4.4], [6.93, 2.41, 8.96], [4.55, 10.14, 0.55], [5.76, 6.67, 7.7], [8.36, 9.17, 7.36], [8.67, 2.67, 2.48], [8.73, 0.67, 4.31], [7.24, 3.66, 4.61], [0.62, 1.84, 2.72], [3.48, 2.61, 1.75], [9.74, 3.46, 10.02], [7.7, 5.4, 9.25], [2.96, 2.59, 7.76], [8.17, 0.84, 7.15], [10.15, 1.45, 0.49], [8.54, 5.16, 0.84], [9.22, 7.44, 10.58], [2.76, 0.19, 2.51], [4.9, 2.21, 10.82], [10.66, 1.04, 6.06]], "Si": [[10.77, 4.43, 7.16], [0.29, 0.88, 1.44], [3.98, 7.79, 4.67], [7.01, 0.96, 8.22]], "Zr": [[1.34, 1.47, 6.96], [4.69, 2.63, 8.71], [1.76, 10.21, 9.18], [5.93, 6.26, 9.7], [7.88, 4.5, 2.84], [4.6, 4.07, 0.87], [9.57, 5.45, 10.1], [9.29, 10.62, 5.96], [0.02, 8.31, 0.39], [3.49, 0.82, 0.57], [0.33, 2.35, 9.96], [6.48, 10.15, 0.2], [4.46, 10.83, 6.09], [8.71, 9.13, 9.39], [6.86, 8.5, 5.96], [2.31, 5.5, 10.06], [9.29, 7.06, 4.09], [3.87, 7.56, 7.8], [7.71, 7.21, 1.09], [2.69, 2.04, 3.53]]}}, "density": {"method": "The volume that VASP's r²SCAN+rVV10 gave after the learned potential's quench.", "known_error": "It was 4% from the measured density (root mean square) in 45 oxide glasses and dense films.", "g_per_cm3": 5.31}, "thermal_conductivity": {"method": "Calculated by the harmonic theory of Allen and Feldman, in r²SCAN+rVV10 without spin, by our plane-wave PAW DFT code. That relaxed the cell's atoms again at its volume, to 0.003 eV/Å, and found its force constants by perturbation theory, at 500 eV and Γ. They were interpolated to 4×4×4 wavevectors, with the long-ranged forces of the Born charges. A mode's diffusivity sums its couplings to the others by the heat flux, and we gave that sum's delta function a Gaussian's standard deviation of 1.1 meV, which is four spacings of the lower half of the modes. The modes have Bose–Einstein statistics, and the structure is frozen at every temperature. Anharmonicity, the long free paths of sound waves, any electrons' heat and a film's interfaces are left out.", "known_error": "It usually reads low, and it failed its check on films. For about 55 bulk oxide glasses at room temperature, it gave a median 0.8 of the measured value, and 0.65 to 1.1 for eight in ten. About a quarter of those were measured as diffusivities, which we multiplied by our own heat capacities. For 19 oxide and nitride films the median was 0.8 too, but that range was 0.5 to 1.6, and it predicted the changes between one laboratory's films no better than assuming none. In–Zn and In–Ga–Zn oxides read 0.45 to 0.75, and no oxide of Hf or Zr could be checked. Other temperatures are nearly unchecked, and the cold values can be much lower still, as Si₃N₄'s was at 100 K.", "at_300_k_w_per_m_k": 0.82, "along_x_y_and_z_at_300_k_w_per_m_k": [0.824, 0.813, 0.822], "by_temperature_w_per_m_k": {"100 K": 0.419, "150 K": 0.578, "200 K": 0.69, "250 K": 0.767, "300 K": 0.82, "400 K": 0.885, "500 K": 0.92, "600 K": 0.941}}, "dielectric_response": {"method": "Perturbation theory in r²SCAN+rVV10 by our DFT code, on a shifted 2×2×2 mesh, with the ions' part from the harmonic modes at Γ. One soft mode can dominate that part in a cell.", "known_error": "These weren't themselves checked against measurements. In 356 oxide cells both constants were a median 2% above those of a method in VASP, whose static constant erred by about 25% against measured oxides. That one was 1.6 to 1.8 times too high for five of nine films with much La or Zr, and only 0.4 to 0.6 of the four highest measured constants, those of Nb₂O₅, SrTa₂O₆, LaLuO₃ and a bismuth borate.", "electronic_dielectric_constant": 4.19, "static_dielectric_constant": 22.3, "mean_born_charges_e": {"La": 4.26, "O": -2.49, "Si": 3.42, "Zr": 5.04}}, "run_times": ["r²SCAN+rVV10 relaxation, perturbation theory with a field and Allen–Feldman sums in our DFT code (97 atoms): 534 s on 16 vCPUs (AMD EPYC)."]}